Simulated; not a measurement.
{"formula": "Mg3NbRh4", "space_group": "Pmmm", "property": "plasma frequency and Fermi velocity", "method": {"name": "r²SCAN", "program": "The DFT code and BoltzTraP2 26.3.1", "known_error": "In our tests on 28 metals, its plasma frequencies missed the measured ones by 13% in the median and were mostly too high, most of all in the magnets Fe and FeSn, at 1.7 and 2.6 times the measured."}, "notes": ["BoltzTraP2 interpolated the bands from 748 irreducible k-points. The sums over the Fermi surface are at 300 K, without spin–orbit coupling. The plasma frequency is Drude's, unscreened. All electrons are taken to have one mean free path λ, which isn't calculated. Correlations that make electrons heavier are left out."], "structure": {"cell": {"a": 3.186, "b": 4.399, "c": 8.65}, "sites": [["Mg", "1a", 0, 0, 0], ["Mg", "2r", 0, 0.5, 0.2426], ["Nb", "1c", 0, 0, 0.5], ["Rh", "1f", 0.5, 0.5, 0], ["Rh", "1h", 0.5, 0.5, 0.5], ["Rh", "2s", 0.5, 0, 0.2647]], "relaxed_in": "r²SCAN", "starting_structure": "a calculated one from the Alexandria database"}, "values": {"plasma_frequency_eV": 3.75, "rms_fermi_velocity_1e5_m_per_s": 4.58, "resistivity_times_mean_free_path_1e-16_ohm_m2": 17.6, "lowest_plasma_frequency_eV": 3.16, "highest_plasma_frequency_eV": 4.12, "resistivity_times_mean_free_path_along_best_axis_1e-16_ohm_m2": 15.2, "resistivity_times_mean_free_path_along_worst_axis_1e-16_ohm_m2": 25.1}, "ground_state": {"method": "r²SCAN", "program": "dft", "energy_above_hull_meV_per_atom": 34, "magnetic_order": "none"}, "notes_on_the_results": {"notes": ["The plasma frequency is 4.12 eV along b, 3.88 along c and 3.16 along a, with a root mean square of 3.75. On their own k-mesh, these sums have 0.39 states per eV and atom at the Fermi level.", "The resistivity times λ is 15.2 × 10⁻¹⁶ Ω m² along c, 15.5 along b and 25.1 along a, with a harmonic mean of 17.6.", "The remaining notes are on the crystal's structure and ground state.", "The crystal lies 34 meV per atom above another structure of this formula, one built by analogy with a form of Mg₃Rh₄As, in space group I4/mmm."]}, "run_times": {"this_property": ["r²SCAN single point with band energies (8 atoms, 378 k-points, bands at 120 k-points): 21 s on 4 vCPUs (AMD EPYC).", "r²SCAN single point with band energies, 4 runs (8 atoms, 378 k-points): from 8 s (bands at 288 k-points) to 12 s (bands at 748 k-points) on 16 vCPUs (AMD EPYC), summing to 40 s.", "BoltzTraP2, band interpolation and Boltzmann transport, 3 runs (8 atoms, 7 bands): from 7 s (288 irreducible k-points) to 9 s (748 irreducible k-points) on 4 vCPUs (AMD EPYC), summing to 24 s.", "Together these used 14 vCPU-minutes."]}}